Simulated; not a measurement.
{"formula": "Ti8C3Sb2N3", "space_group": "P-3m1", "property": "Bader charges", "method": {"name": "r²SCAN, with Bader's analysis of the density", "program": "our DFT code", "known_error": "In our tests on over 100 crystals, our DFT code's and VASP's mean charges of an element differed by 0.01 e in the median, and by about 0.3 e at most, in perchlorates, where our DFT code's match a calculation with all the electrons."}, "notes": ["Sites are numbered by element in the order of the structure's list, and are given only where an element's atoms differ by 0.05 e or more.", "A Bader charge is not an oxidation state: in a salt it's usually smaller, and in an alloy it also counts how the atoms share the space.", "Our own script averages the atoms' charges, and gives any maximum of the density on a bond between two like atoms of a non-metal or metalloid to those atoms.", "Electrons between the atoms, as in an electride, count as an atom's unless the density has a maximum there.", "The values leave out spin–orbit coupling."], "structure": {"cell": {"a": 3.118, "c": 23.091}, "sites": [["Ti", "2c", 0, 0, 0.1547], ["Ti", "2c", 0, 0, 0.3503], ["Ti", "2d", "1/3", "2/3", 0.0517], ["Ti", "2d", "1/3", "2/3", 0.4474], ["C", "1a", 0, 0, 0], ["C", "2d", "1/3", "2/3", 0.8908], ["Sb", "2d", "1/3", "2/3", 0.2526], ["N", "1b", 0, 0, 0.5], ["N", "2d", "1/3", "2/3", 0.6038]], "relaxed_in": "r²SCAN", "starting_structure": "a calculated one from the Open Quantum Materials Database"}, "values": {"mean_charges_e": {"Ti": 1.64, "C": -1.91, "Sb": -0.9, "N": -1.87}, "charges_of_unlike_sites_e": {"Ti1": 1.53, "Ti2": 1.47, "Ti3": 1.76, "Ti4": 1.8, "N1": -1.83, "N2": -1.9}, "mean_basin_volumes_Å3": {"Ti": 8.8, "C": 13.0, "Sb": 24.7, "N": 11.9}}, "ground_state": {"method": "r²SCAN", "program": "our DFT code", "energy_above_hull_meV_per_atom": 92, "magnetic_order": "none"}, "run_times": {"this_property": ["Our DFT code, r²SCAN single point with Bader charges (16 atoms, 576 k-points): 14 s on 16 vCPUs (AMD EPYC)."]}}